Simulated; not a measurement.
{"formula": "CsRb2Pa3S8", "space_group": "Cm", "property": "magnetic ground state among collinear orders", "method": {"name": "r²SCAN+rVV10", "program": "dft", "known_error": "On compounds of Ce, Yb and the actinides in our tests, it told rightly whether a magnet has a net moment or is an antiferromagnet in 29 of 41, and gave moments to 30 of 43 that have no magnetic order. Its competing phases and elements may have used any of our builds. Put on one zero, their energies agreed within 0.13 meV per atom in nine of ten, but about one magnetic run in fifty ended in another state."}, "notes": ["The moments are spins alone, and a site's is that within a sphere whose radius is about 0.4 of its atom's shortest bond.", "A label such as Pa2 counts that element's sites, in the structure's order.", "The values with spin–orbit coupling rest on a further run, with no atom moved and the spins started along c. All the others leave it out.", "Few compounds of Pa have been made, so a missing competing phase is likelier than usual.", "A partly filled 5f shell has several states in r²SCAN, and a calculation can end in one that is up to 0.1 eV per atom above the lowest, with another gap and another ranking of the magnetic orders. An order of the 5f electrons can distort a crystal far more here than it really does: in our tests it strained a cubic one by 3.5%.", "The moments on protactinium are the spins alone, without the orbital moment, which opposes the spin and is usually as large or larger. The real moments on protactinium, and their order, may be quite different, or they may vanish.", "r²SCAN+rVV10 can give a metal moments that are too large, or that the real one lacks, and can choose the wrong order."], "caution": "Some of these results are doubtful; see the notes after them.", "structure": {"cell": {"a": 14.578, "b": 8.12, "c": 9.018, "beta": 118.08}, "sites": [["Cs", "2a", 0, 0, 0], ["Rb", "2a", 0.2523, 0, 0.816], ["Rb", "2a", 0.6265, 0, 0.9146], ["Pa", "2a", 0.6263, 0, 0.4146], ["Pa", "4b", 0.3767, 0.2497, 0.4142], ["S", "2a", 0.374, 0, 0.6049], ["S", "2a", 0.4082, 0, 0.2307], ["S", "2a", 0.8425, 0, 0.5905], ["S", "2a", 0.8789, 0, 0.2254], ["S", "4b", 0.0835, 0.2656, 0.5878], ["S", "4b", 0.171, 0.268, 0.244]], "relaxed_in": "r²SCAN+rVV10", "starting_structure": "a calculated one from the Alexandria database"}, "values": {"magnetic_order": "ferrimagnetic", "kind_of_order_is_decided_in_this_method": false, "net_moment_μB_per_formula_unit": 0.22, "magnetisation_T": 0.006, "site_moments_μB": {"Pa2": 0.49, "Pa1": -0.81}, "spin_polarisation_at_fermi_level_percent": -28, "with_spin_orbit": {"sizes_of_spin_moments_μB": {"Pa": {"from": 0.42, "to": 0.68}}, "net_spin_moment_μB_per_formula_unit": 0.23}, "without_it_on_the_same_k_points": {"sizes_of_spin_moments_μB": {"Pa": {"from": 0.47, "to": 0.7}}, "net_spin_moment_μB_per_formula_unit": 0.28}, "list_of_orders_from_another_structure_or_filling": [{"order": "spins opposed in none of the Pa–Pa pairs at 4.10 Å, 2/3 at 4.12 Å, 2/3 at 7.12 Å and 1/3 at 8.37 Å", "energy_meV_per_magnetic_atom": -8.6}, {"order": "spins opposed in 2/3 of the Pa–Pa pairs at 4.10 Å, none at 4.12 Å, 2/3 at 7.12 Å and 1/3 at 8.37 Å", "energy_meV_per_magnetic_atom": -7.2}, {"order": "parallel spins", "energy_meV_per_magnetic_atom": 0}, {"order": "spins opposed in none of the Pa–Pa pairs at 4.10 Å, none at 4.12 Å, none at 7.12 Å and all at 8.37 Å", "energy_meV_per_magnetic_atom": 0.0}, {"order": "the ground state's order (spins opposed in 2/3 of the Pa–Pa pairs at 4.10 Å, 2/3 at 4.12 Å, 2/3 at 7.12 Å and 2/3 at 8.37 Å)", "energy_meV_per_magnetic_atom": 3.8}]}, "ground_state": {"method": "r²SCAN+rVV10", "program": "dft", "energy_above_hull_meV_per_atom": 106}, "notes_on_the_results": {"notes": ["By their coarse meshes of k-points, the list's energies can be several meV off.", "The runs in the list of orders had another structure, spin state or filling of the orbitals than the ground state, so their energies don't measure the coupling of its spins.", "The polarisation is averaged over about 0.1 eV, and is negative since it favours the minority spin.", "The crystal's relaxation began in space group R3m with 14 atoms in the primitive cell, and didn't keep that symmetry.", "The magnetic order is undecided, since the lowest states are too close to rank with confidence. One of them has a net moment of 2.0 μB per formula unit, and the values are for another. Spins are parallel out to 4.06 Å, and opposed in all of the Pa1–Pa2 pairs at 4.16 Å and in all at 4.18 Å.", "This is the lowest state found from seven collinear starts. The list's distances and energies, per Pa, are from rougher runs with fewer k-points, on the structure to which parallel spins first relaxed. With the two compared states relaxed and with the full k-points, this state lies 1.6 meV per Pa below parallel spins. The order that is lowest in the list has no final run to set against this one, so the pattern of the opposed spins is in doubt. The list leaves out further states, from +1.8 up.", "Parallel spins gain 24 meV per Pa by a distortion that changes the crystal's symmetry, to which an opposed order led, and the comparison allows for that. Much of that gain may come from another filling of the f orbitals, and not from the atoms' moves.", "The ground state's Fermi level lies about 0.3 eV above a gap of about 1.5 eV, with 2 electrons between them for every 14 atoms. It isn't a half-metal: the minority spin has a gap of 0.61 eV, but the bands that touch have opposite spins. r²SCAN puts the filled 5f levels of protactinium too high and the empty ones too low, which can close a gap, and then makes its magnetic order and spin polarisation unreliable."]}}